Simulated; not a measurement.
{"formula": "Ca3Mn2O7", "space_group": "I4/mmm", "property": "Bader charges", "method": {"name": "r²SCAN+U (U = 1.7 eV on Mn), with Bader's analysis of the density", "program": "our DFT code", "known_error": "In our tests on over 100 crystals, our DFT code's and VASP's mean charges of an element differed by 0.01 e in the median, and by about 0.3 e at most, in perchlorates, where our DFT code's match a calculation with all the electrons."}, "notes": ["Sites are numbered by element in the order of the structure's list, and are given only where an element's atoms differ by 0.05 e or more.", "A Bader charge is not an oxidation state: in a salt it's usually smaller, and in an alloy it also counts how the atoms share the space.", "Our own script averages the atoms' charges, and gives any maximum of the density on a bond between two like atoms of a non-metal or metalloid to those atoms.", "The remaining notes are on the crystal's structure and ground state.", "A real form can lie above another if it is made at high pressure or temperature. DFT can also misrank two forms, as r²SCAN puts rutile above anatase, and hcp Co above bcc.", "In our tests on oxides, the gap in r²SCAN with a U missed measured ones by 0.5 eV on average, and was about as often too wide as too narrow.", "r²SCAN+U can choose the wrong magnetic order, or give one to a crystal that really has none."], "caution": "The crystal's structure or ground state is in some doubt; see the notes after the results.", "structure": {"cell": {"a": 3.713, "c": 19.227}, "sites": [["Ca", "2a", 0, 0, 0], ["Ca", "4e", 0, 0, 0.1844], ["Mn", "4e", 0, 0, 0.4007], ["O", "2b", 0, 0, 0.5], ["O", "4e", 0, 0, 0.3028], ["O", "8g", 0, 0.5, 0.098]], "relaxed_in": "r²SCAN+U (U = 1.7 eV on Mn)", "starting_structure": "a calculated one from the Materials Project"}, "values": {"mean_charges_e": {"Ca": 1.6, "Mn": 2.03, "O": -1.27}, "charges_of_unlike_sites_e": {"O1": -1.26, "O2": -1.32, "O3": -1.24}, "mean_basin_volumes_Å3": {"Ca": 11.5, "Mn": 6.2, "O": 12.2}}, "ground_state": {"method": "r²SCAN+U", "program": "our DFT code", "energy_above_hull_meV_per_atom": 24, "magnetic_order": "antiferromagnetic"}, "notes_on_the_results": {"notes": ["The remaining notes are on the crystal's structure and ground state.", "Another structure of this formula, a measured one (COD 2012432) in space group Cmc2_1, lies 18 meV per atom below the crystal."]}, "run_times": {"this_property": ["Our DFT code, r²SCAN+U single point with Bader charges (24 atoms, 189 k-points, spin-polarised): 21 s on 16 vCPUs (AMD EPYC)."]}}